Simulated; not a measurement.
{"formula": "Ba3Cu2", "space_group": "P-3m1", "property": "relaxed structure and formation energy", "method": {"name": "r²SCAN", "program": "dft", "known_error": "On alloys and other crystals with few anions or none in our tests, it missed measured formation enthalpies by 0.05 eV per atom and volumes by 1.5% on average. Its competing phases and elements may have used any of our builds. Put on one zero, their energies agreed within 0.13 meV per atom in nine of ten, but about one magnetic run in fifty ended in another state."}, "notes": ["A learned potential took the relaxation's first steps, and DFT finished it. No distortion of lower symmetry was looked for, except any that an order of spins or orbitals brings, so the crystal may be unstable against one.", "The hull is built from a list of measured and predicted phases of these elements, in the same method. Most of those were relaxed by a learned potential and then loosely by DFT, which in a few left the potential's cell as it was.", "In our tests the cohesive energies of 22 transition metals missed by 0.4 eV per atom on average, and a compound carries its elements' errors in proportion.", "The states at the Fermi level are averaged over about 0.1 eV.", "A label such as Ba1 counts that element's sites, in the structure's order.", "The formation energy is relative to bcc Ba and fcc Cu."], "caution": "Some of these results are doubtful; see the notes after them.", "values": {"formation_energy_eV_per_atom": 0.082, "energy_above_hull_meV_per_atom": 113, "cohesive_energy_eV_per_atom": 2.7, "band_gap_eV": 0.0, "states_at_fermi_level_per_eV_per_atom": 0.69, "unenhanced_sommerfeld_coefficient_mJ_per_K2_per_mol_of_atoms": 1.63, "density_g_per_cm3": 4.93, "volume_Å3_per_atom": 36.33, "magnetic_order": "none", "dimensions_of_bonding": 3, "is_polar": false, "nearest_neighbours_Å": {"Ba–Cu": 3.37}, "neighbours": {"Ba1": "6 Cu at 3.41 Å and 6 Ba at 3.89 Å", "Ba2": "5 Cu (3 at 3.37, 1 at 3.38 and 1 at 3.45 Å) and 6 Ba (3 at 3.89 and 3 at 4.00 Å)", "Cu": "8 Ba at 3.37 to 3.45 Å [cube]"}, "shortest_distances_of_other_pairs_Å": {"Cu–Cu": 3.96}, "energy_above_that_mixture_meV_per_atom": 113}, "structure": {"cell": {"a": 5.542, "c": 6.829}, "sites": [["Ba", "1a", 0, 0, 0], ["Ba", "2d", "1/3", "2/3", 0.3241], ["Cu", "2d", "1/3", "2/3", 0.8287]], "relaxed_in": "r²SCAN", "before_relaxation": {"source": "a guess, made by putting other elements into a known structure and scaling its cell", "space_group": "P-3m1", "cell": {"a": 5.536, "c": 6.868}, "sites": [["Ba", "1a", 0, 0, 0], ["Ba", "2d", "1/3", "2/3", 0.3467], ["Cu", "2d", "1/3", "2/3", 0.8356]]}}, "notes_on_the_results": {"notes": ["Another structure of this formula, one built by analogy with a form of Ba₃Ag₂, in space group R-3, lies 42 meV per atom below the crystal. That structure has a formation energy of 0.040 eV per atom and 38.9 Å³ per atom, and is listed with 15 atoms in its primitive cell. On its own mesh of k-points, that structure's gap is zero in r²SCAN.", "No lower state came from starting with parallel or opposed spins."]}, "run_times": {"relaxation_and_ground_state": ["The learned potential PET-MAD, first guess at the structure, which DFT may not use (5 atoms): 16 s on 4 vCPUs (AMD EPYC).", "r²SCAN single point, 9 runs: from 7 s (5 atoms, 240 k-points, light settings) to 16 s (10 atoms, 144 k-points, spin-polarised, light settings) on 4 vCPUs (AMD EPYC), summing to 1.8 min.", "r²SCAN single point, 2 runs (10 atoms, spin-polarised, light settings): 9 s (120 k-points) and 10 s (144 k-points) on 16 vCPUs (AMD EPYC).", "r²SCAN relaxation (5 atoms, 288 k-points, 5 steps): 19 s on 4 vCPUs (AMD EPYC).", "r²SCAN relaxation (5 atoms, 486 k-points, 4 steps): 13 s on 16 vCPUs (AMD EPYC).", "r²SCAN single point with band energies (5 atoms, 288 k-points, bands at 131 k-points): 20 s on 4 vCPUs (AMD EPYC).", "Together these used 20 vCPU-minutes."]}}